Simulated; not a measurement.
{"formula": "HoCuO3", "space_group": "Pbcm", "property": "relaxed structure and formation energy", "method": {"name": "r²SCAN", "program": "our DFT code", "known_error": "On compounds of trivalent lanthanides with 4f in the core in our tests, it missed measured volumes by 1.5% and five formation enthalpies by 0.1 eV per atom on average. Its competing phases and elements may have used any of our builds. Put on one zero, their energies agreed within 0.13 meV per atom in nine of ten, but about one magnetic run in fifty ended in another state."}, "notes": ["A learned potential took the relaxation's first steps, and DFT finished it. No distortion of lower symmetry was looked for, except any that an order of spins or orbitals brings, so the crystal may be unstable against one.", "The hull is built from a list of measured and predicted phases of these elements, in the same method. Most of those were relaxed by a learned potential and then loosely by DFT, which in a few left the potential's cell as it was.", "A label such as O1 counts that element's sites, in the structure's order.", "The formation energy is relative to hcp Ho (taken without spin, though weak 5d moments would lower that metal by about 20 meV per atom in r²SCAN with 4f frozen), fcc Cu and O₂ molecules.", "Ho is calculated as trivalent, with its 4f electrons held in the core, so their moment and levels are left out. Its PAW file is pslibrary's, regenerated with an added f projector that was set by agreement with VASP.", "Holding 4f in the core leaves false steps in formation energy from one lanthanide to the next. In our tests against measurement, and relative to La₂O₃, the sesquioxides in plain r²SCAN are bound too weakly by 0.4 eV for each Pr, 0.25 for Nd and 0.1 for Sm, and too strongly by up to 0.1 for Tb to Er and 0.2 for Tm. Gd's and Lu's, with 4f in the valence, are 0.15 and 0.2 too weak on that scale. The steps are smaller in alloys. The energy above the hull mostly cancels these steps. A frozen 4f shell overstates the lanthanides' contraction. In our r²SCAN tests against measured cells, insulators' volumes were typically 2% too large with Pr or Nd and 1 to 2% too small with Dy to Tm, against 0.5% too large with Y, La or Lu.", "In our tests on oxides and fluorides of Cu or Ag that is beyond divalent, the gap in r²SCAN was typically 45 to 65% narrower than HSE06's, which may itself be too wide."], "values": {"formation_energy_eV_per_atom": -2.337, "energy_above_hull_meV_per_atom": 9, "band_gap_eV": 1.32, "gap_is_direct": false, "least_direct_gap_eV": 1.54, "density_g_per_cm3": 7.75, "volume_Å3_per_atom": 11.85, "magnetic_order_without_4f_moments": "none", "dimensions_of_bonding": 3, "is_polar": false, "nearest_neighbours_Å": {"Cu–O": 1.8, "Ho–O": 2.28}, "neighbours": {"Ho": "8 O (2 at 2.28, 4 at 2.34 and 2 at 2.45 Å) [HoO₈ cube]", "Cu": "4 O (2 at 1.80 and 2 at 1.85 Å) [CuO₄ square]", "O1": "2 Cu at 1.85 Å (121° apart) and 2 Ho at 2.45 Å", "O2": "1 Cu at 1.80 Å and 3 Ho (1 at 2.28 and 2 at 2.34 Å)"}, "shortest_distances_of_other_pairs_Å": {"Ho–Cu": 3.12, "Cu–Cu": 3.22, "Ho–Ho": 3.72}, "lowest_mixture_of_other_formulas": [{"formula": "HoCu2O4", "space_group": "I4_1/a", "share_of_atoms": 0.7, "formation_energy_eV_per_atom": -1.939, "structure_is_from": "the Materials Project"}, {"formula": "Ho2O2(O2)", "space_group": "C2/m", "share_of_atoms": 0.3, "formation_energy_eV_per_atom": -3.296, "structure_is_by_analogy": true}], "energy_above_that_mixture_meV_per_atom": 9}, "structure": {"cell": {"a": 3.723, "b": 12.121, "c": 5.253}, "sites": [["Ho", "4d", 0.2439, 0.0818, 0.25], ["Cu", "4d", 0.4181, 0.8267, 0.25], ["O", "4c", 0.3391, 0.25, 0], ["O", "8e", 0.2453, 0.581, 0.5105]], "relaxed_in": "r²SCAN", "before_relaxation": {"source": "a calculated one from the Alexandria database", "space_group": "Pbcm", "cell": {"a": 3.765, "b": 12.27, "c": 5.308}, "sites": [["Ho", "4d", 0.2455, 0.0814, 0.25], ["Cu", "4d", 0.4138, 0.8266, 0.25], ["O", "4c", 0.3409, 0.25, 0], ["O", "8e", 0.2432, 0.5801, 0.5092]]}}, "notes_on_the_results": {"notes": ["Through its 8 O, Ho shares edges with 6 Ho and 4 Cu, and corners with 2 Ho and 2 Cu. Through its 4 O, Cu shares edges with 4 Ho, and corners with 2 Ho and 2 Cu (Cu–O–Cu 121°).", "Learned potentials relaxed some other structures of this formula and put them higher, and DFT didn't calculate them, so one may still be lower. The nearest are in space groups Pnma, P6_3cm and R-3c, and are estimated to lie about 15, 35 and 90 meV per atom higher.", "The relaxed crystal is itself among the listed phases, one from Alexandria.", "No moments survive from a start with parallel spins.", "The band gap is indirect, from a point near k = (0.32, 0, 0) to a point near k = (0, 0.02, 0.41). The least direct gap lies at a point near k = (0, 0.25, 0.41). Here k is in the reciprocal axes of the conventional cell."]}, "run_times": {"relaxation_and_ground_state": ["The learned potential PET-OMat, first guess at the structure, which DFT may not use (20 atoms): 13 s on 4 vCPUs (AMD EPYC).", "Our DFT code, r²SCAN single point, 2 runs (20 atoms): 31 s (180 k-points) and 36 s (40 k-points, spin-polarised) on 4 vCPUs (Intel Xeon).", "Our DFT code, r²SCAN relaxation (20 atoms, 40 k-points, 5 steps): 15 s on 4 vCPUs (Intel Xeon).", "Our DFT code, r²SCAN single point with band energies (20 atoms, 40 k-points, bands at 77 k-points): 21 s on 16 vCPUs (Intel Xeon).", "Our DFT code, r²SCAN single point with band energies, 2 runs (20 atoms, 40 k-points): 22 s (bands at 34 k-points) and 31 s (bands at 27 k-points) on 4 vCPUs (Intel Xeon).", "Together these used 15 vCPU-minutes."]}}